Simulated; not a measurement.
{"series": "Ions by the loss of X from Ir(cod)X, in the gas", "what_changes": "the ligand X", "about": "These values are gathered from the members' own records, and the series may have further members that aren't given here. A pair of members is compared in the methods that have both. The methods disagree on it if two put it in opposite orders, each by more than any stated margin, and it's otherwise too close to tell if one is within that margin. Signs are counted likewise. A percentage is null where the mean size is within the margin. Agreement between methods doesn't show that they're right.", "quantities": [{"quantity": "the threshold at 0 K of dissociative attachment, with the electron on what is lost, in eV", "methods_and_checks": ["A threshold is the least energy that an electron has to bring for the parts at rest, with no barrier or resonance calculated, and a negative one means that the step gives out energy. Single points in PySCF, in a triple-zeta basis with diffuse functions (quadruple zeta for CCSD(T)), on ωB97X-D3(BJ) structures, with a shared spin–orbit shift and, unless the value is vertical, zero-point energy. A member may never have been made. Each ion has the lowest form that any start reached. Other isomers weren't searched for, and may lie lower. Thresholds of attachment aren't checked against measurements."], "members": [{"member": "e⁻ + IrCp(cod) → Ir(cod) + Cp⁻ (X = Cp)", "ωB97M-V": 3.28, "PBE0-D3(BJ)": 3.19, "r²SCAN-D4": 3.08, "B2GP-PLYP-D3(BJ)": 3.38}, {"member": "e⁻ + Ir(MeCp)(cod) → Ir(cod) + MeCp⁻ (X = MeCp, methylcyclopentadienyl)", "ωB97M-V": 3.45, "PBE0-D3(BJ)": 3.36, "r²SCAN-D4": 3.24, "B2GP-PLYP-D3(BJ)": 3.58}, {"member": "e⁻ + Ir(EtCp)(cod) → Ir(cod) + EtCp⁻ (X = EtCp, ethylcyclopentadienyl)", "ωB97M-V": 3.45, "PBE0-D3(BJ)": 3.35, "r²SCAN-D4": 3.21, "B2GP-PLYP-D3(BJ)": 3.57}, {"member": "e⁻ + Ir(C5Me5)(cod) → Ir(cod) + C5Me5⁻ (X = C5Me5, pentamethylcyclopentadienyl)", "ωB97M-V": 3.93, "PBE0-D3(BJ)": 3.79, "r²SCAN-D4": 3.63, "B2GP-PLYP-D3(BJ)": 4.15}, {"member": "e⁻ + Ir(acac)(cod) → Ir(cod) + acac⁻ (X = acac, acetylacetonato)", "ωB97M-V": 2.43, "PBE0-D3(BJ)": 2.36, "r²SCAN-D4": 2.44, "B2GP-PLYP-D3(BJ)": 2.52}, {"member": "e⁻ + Ir(hfac)(cod) → Ir(cod) + hfac⁻ (X = hfac, hexafluoroacetylacetonato)", "ωB97M-V": 1.46, "PBE0-D3(BJ)": 1.4, "r²SCAN-D4": 1.47, "B2GP-PLYP-D3(BJ)": 1.55}, {"member": "e⁻ + Ir(Me-amd)(cod) → Ir(cod) + Me-amd⁻ (X = Me-amd, N,N'-dimethylacetamidinato)", "ωB97M-V": 3.15, "PBE0-D3(BJ)": 3.15, "r²SCAN-D4": 3.11, "B2GP-PLYP-D3(BJ)": 3.31}], "agreement": {"margin": 0.05, "all methods": {"on_each_member's_sign": {"agree": 7, "disagree": 0}, "on_each_pair's_order": {"agree": 19, "disagree": 0, "too_close_to_tell": 2}}, "PBE0-D3(BJ) against ωB97M-V": {"on_each_member's_sign": {"agree": 7, "disagree": 0}, "on_each_pair's_order": {"agree": 19, "disagree": 0, "too_close_to_tell": 2}, "mean_difference": -0.0786, "mean_absolute_difference_as_percent_of_the_mean_size": 2.6, "mean_absolute_difference_in_changes_between_members_as_percent_of_their_mean_size": 5.3}, "r²SCAN-D4 against ωB97M-V": {"on_each_member's_sign": {"agree": 7, "disagree": 0}, "on_each_pair's_order": {"agree": 19, "disagree": 0, "too_close_to_tell": 2}, "mean_difference": -0.139, "mean_absolute_difference_as_percent_of_the_mean_size": 4.8, "mean_absolute_difference_in_changes_between_members_as_percent_of_their_mean_size": 16.4}, "B2GP-PLYP-D3(BJ) against ωB97M-V": {"on_each_member's_sign": {"agree": 7, "disagree": 0}, "on_each_pair's_order": {"agree": 20, "disagree": 0, "too_close_to_tell": 1}, "mean_difference": 0.13, "mean_absolute_difference_as_percent_of_the_mean_size": 4.3, "mean_absolute_difference_in_changes_between_members_as_percent_of_their_mean_size": 5.7}}}, {"quantity": "the threshold at 0 K of dissociative ionisation, in eV", "methods_and_checks": ["A threshold is the least energy that an electron has to bring for the parts at rest, with no barrier or resonance calculated, and a negative one means that the step gives out energy. Single points in PySCF, in a triple-zeta basis with diffuse functions (quadruple zeta for CCSD(T)), on ωB97X-D3(BJ) structures, with a shared spin–orbit shift and, unless the value is vertical, zero-point energy. A member may never have been made. Each ion has the lowest form that any start reached. Other isomers weren't searched for, and may lie lower. The check that follows covers only the members that are marked as within it. On 16 measured thresholds of dissociative ionisation (of halomethanes, three hydrides and three carbonyls), ωB97M-V is off by a mean of 0.25 eV (2.1%), which passes the limit of 3% that was set beforehand, as do its trends."], "members": [{"member": "e⁻ + IrCp(cod) → Ir(cod)⁺ + Cp + 2 e⁻ (X = Cp)", "ωB97M-V": 10.9, "PBE0-D3(BJ)": 10.72, "r²SCAN-D4": 10.58, "B2GP-PLYP-D3(BJ)": 11.0}, {"member": "e⁻ + Ir(MeCp)(cod) → Ir(cod)⁺ + MeCp + 2 e⁻ (X = MeCp, methylcyclopentadienyl)", "ωB97M-V": 10.9, "PBE0-D3(BJ)": 10.7, "r²SCAN-D4": 10.55, "B2GP-PLYP-D3(BJ)": 11.02}, {"member": "e⁻ + Ir(EtCp)(cod) → Ir(cod)⁺ + EtCp + 2 e⁻ (X = EtCp, ethylcyclopentadienyl)", "ωB97M-V": 10.96, "PBE0-D3(BJ)": 10.76, "r²SCAN-D4": 10.6, "B2GP-PLYP-D3(BJ)": 11.08}, {"member": "e⁻ + Ir(C5Me5)(cod) → Ir(cod)⁺ + C5Me5 + 2 e⁻ (X = C5Me5, pentamethylcyclopentadienyl)", "ωB97M-V": 11.04, "PBE0-D3(BJ)": 10.78, "r²SCAN-D4": 10.59, "B2GP-PLYP-D3(BJ)": 11.24}, {"member": "e⁻ + Ir(acac)(cod) → Ir(cod)⁺ + acac + 2 e⁻ (X = acac, acetylacetonato)", "ωB97M-V": 10.99, "PBE0-D3(BJ)": 10.84, "r²SCAN-D4": 10.96, "B2GP-PLYP-D3(BJ)": 11.12}, {"member": "e⁻ + Ir(hfac)(cod) → Ir(cod)⁺ + hfac + 2 e⁻ (X = hfac, hexafluoroacetylacetonato)", "ωB97M-V": 11.3, "PBE0-D3(BJ)": 11.18, "r²SCAN-D4": 11.3, "B2GP-PLYP-D3(BJ)": 11.5}, {"member": "e⁻ + Ir(Me-amd)(cod) → Ir(cod)⁺ + Me-amd + 2 e⁻ (X = Me-amd, N,N'-dimethylacetamidinato)", "ωB97M-V": 10.67, "PBE0-D3(BJ)": 10.52, "r²SCAN-D4": 10.49, "B2GP-PLYP-D3(BJ)": 10.87}], "agreement": {"margin": 0.05, "all methods": {"on_each_member's_sign": {"agree": 7, "disagree": 0}, "on_each_pair's_order": {"agree": 13, "disagree": 1, "too_close_to_tell": 7}}, "PBE0-D3(BJ) against ωB97M-V": {"on_each_member's_sign": {"agree": 7, "disagree": 0}, "on_each_pair's_order": {"agree": 16, "disagree": 0, "too_close_to_tell": 5}, "mean_difference": -0.18, "mean_absolute_difference_as_percent_of_the_mean_size": 1.6, "mean_absolute_difference_in_changes_between_members_as_percent_of_their_mean_size": 25.2}, "r²SCAN-D4 against ωB97M-V": {"on_each_member's_sign": {"agree": 7, "disagree": 0}, "on_each_pair's_order": {"agree": 13, "disagree": 0, "too_close_to_tell": 8}, "mean_difference": -0.241, "mean_absolute_difference_as_percent_of_the_mean_size": 2.2, "mean_absolute_difference_in_changes_between_members_as_percent_of_their_mean_size": 96.5}, "B2GP-PLYP-D3(BJ) against ωB97M-V": {"on_each_member's_sign": {"agree": 7, "disagree": 0}, "on_each_pair's_order": {"agree": 18, "disagree": 0, "too_close_to_tell": 3}, "mean_difference": 0.153, "mean_absolute_difference_as_percent_of_the_mean_size": 1.4, "mean_absolute_difference_in_changes_between_members_as_percent_of_their_mean_size": 23.9}}}, {"quantity": "the threshold at 0 K of dissociative attachment, with the electron on what remains, in eV", "methods_and_checks": ["A threshold is the least energy that an electron has to bring for the parts at rest, with no barrier or resonance calculated, and a negative one means that the step gives out energy. Single points in PySCF, in a triple-zeta basis with diffuse functions (quadruple zeta for CCSD(T)), on ωB97X-D3(BJ) structures, with a shared spin–orbit shift and, unless the value is vertical, zero-point energy. A member may never have been made. Each ion has the lowest form that any start reached. Other isomers weren't searched for, and may lie lower. Thresholds of attachment aren't checked against measurements."], "members": [{"member": "e⁻ + IrCp(cod) → Ir(cod)⁻ + Cp (X = Cp)", "ωB97M-V": 4.68, "PBE0-D3(BJ)": 4.5, "r²SCAN-D4": 4.21, "B2GP-PLYP-D3(BJ)": 4.79}, {"member": "e⁻ + Ir(MeCp)(cod) → Ir(cod)⁻ + MeCp (X = MeCp, methylcyclopentadienyl)", "ωB97M-V": 4.67, "PBE0-D3(BJ)": 4.49, "r²SCAN-D4": 4.18, "B2GP-PLYP-D3(BJ)": 4.8}, {"member": "e⁻ + Ir(EtCp)(cod) → Ir(cod)⁻ + EtCp (X = EtCp, ethylcyclopentadienyl)", "ωB97M-V": 4.74, "PBE0-D3(BJ)": 4.54, "r²SCAN-D4": 4.23, "B2GP-PLYP-D3(BJ)": 4.87}, {"member": "e⁻ + Ir(C5Me5)(cod) → Ir(cod)⁻ + C5Me5 (X = C5Me5, pentamethylcyclopentadienyl)", "ωB97M-V": 4.81, "PBE0-D3(BJ)": 4.56, "r²SCAN-D4": 4.23, "B2GP-PLYP-D3(BJ)": 5.03}, {"member": "e⁻ + Ir(acac)(cod) → Ir(cod)⁻ + acac (X = acac, acetylacetonato)", "ωB97M-V": 4.76, "PBE0-D3(BJ)": 4.63, "r²SCAN-D4": 4.6, "B2GP-PLYP-D3(BJ)": 4.9}, {"member": "e⁻ + Ir(hfac)(cod) → Ir(cod)⁻ + hfac (X = hfac, hexafluoroacetylacetonato)", "ωB97M-V": 5.08, "PBE0-D3(BJ)": 4.96, "r²SCAN-D4": 4.93, "B2GP-PLYP-D3(BJ)": 5.29}, {"member": "e⁻ + Ir(Me-amd)(cod) → Ir(cod)⁻ + Me-amd (X = Me-amd, N,N'-dimethylacetamidinato)", "ωB97M-V": 4.45, "PBE0-D3(BJ)": 4.3, "r²SCAN-D4": 4.12, "B2GP-PLYP-D3(BJ)": 4.65}], "agreement": {"margin": 0.05, "all methods": {"on_each_member's_sign": {"agree": 7, "disagree": 0}, "on_each_pair's_order": {"agree": 13, "disagree": 1, "too_close_to_tell": 7}}, "PBE0-D3(BJ) against ωB97M-V": {"on_each_member's_sign": {"agree": 7, "disagree": 0}, "on_each_pair's_order": {"agree": 15, "disagree": 0, "too_close_to_tell": 6}, "mean_difference": -0.173, "mean_absolute_difference_as_percent_of_the_mean_size": 3.6, "mean_absolute_difference_in_changes_between_members_as_percent_of_their_mean_size": 24.9}, "r²SCAN-D4 against ωB97M-V": {"on_each_member's_sign": {"agree": 7, "disagree": 0}, "on_each_pair's_order": {"agree": 13, "disagree": 0, "too_close_to_tell": 8}, "mean_difference": -0.384, "mean_absolute_difference_as_percent_of_the_mean_size": 8.1, "mean_absolute_difference_in_changes_between_members_as_percent_of_their_mean_size": 95.6}, "B2GP-PLYP-D3(BJ) against ωB97M-V": {"on_each_member's_sign": {"agree": 7, "disagree": 0}, "on_each_pair's_order": {"agree": 18, "disagree": 0, "too_close_to_tell": 3}, "mean_difference": 0.163, "mean_absolute_difference_as_percent_of_the_mean_size": 3.4, "mean_absolute_difference_in_changes_between_members_as_percent_of_their_mean_size": 24.9}}}]}